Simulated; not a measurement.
{"formula": "Ca3Ni2Sn7", "space_group": "Cmmm", "property": "orbital make-up of the electronic states", "method": {"name": "r²SCAN, with Löwdin's projections of the states", "program": "our DFT code", "known_error": "In our tests on 61 crystals, our DFT code and VASP agreed within 0.05 eV on a centre and 1 point on a share nine times in ten, but another choice of orbitals often changes a share by 10 to 60% of itself, and typically moves a centre by 0.1 eV, or by 0.3 for an early metal's d and 0.7 for a metal's p."}, "notes": ["Our DFT code projects the states on free atoms' orbitals, made orthogonal by Löwdin's method, and our own script averages over energy, so counts and shares are approximate.", "A shell's centre is the mean energy of the middle 80% of its filled states, over all its element's atoms, and its marks are the means around their 10% and 90% points. Its count includes its share of the bonds, so a formally empty shell has one too.", "Energies are from the Fermi level, and states are counted down to −12 eV, or −17 for Sn 5s and Sn 5p. A shell may have gaps between its marks, so its centre is a mean and needn't be a level. Weight in a distant band can pull a mark far out, and the centre too.", "Densities of states are of both spins, and are converged to about 5%, except beside narrow peaks and in dips. Those at the Fermi level are averaged over about 0.1 eV, so beside a steep edge they take in its tail.", "The rest of the states lies in shells that aren't named, such as most elements' outer s, or in no orbital, as between the atoms. Most metals' empty p shells aren't projected on, so their neighbours' counts and shares take in part of that weight.", "The empty d shell of Ca is projected on for the shares, and not for the counts.", "The d shell of Ca is wide enough to take in part of the neighbours' states, so its weight at the Fermi level can be too high.", "These states are calculated without spin–orbit coupling, which would split Sn 5p."], "values": {"filled_shells": {"Ni 3d": {"electrons_per_atom": 9.0, "centre_eV": -2.05, "lower_mark_eV": -3.1, "upper_mark_eV": -1.0}, "Sn 5s": {"electrons_per_atom": 1.6, "centre_eV": -7.35, "lower_mark_eV": -9.8, "upper_mark_eV": -2.7}, "Sn 5p": {"electrons_per_atom": 3.0, "centre_eV": -2.87, "lower_mark_eV": -7.0, "upper_mark_eV": -0.6}}, "states_at_the_fermi_level_per_eV_per_atom": 0.47, "mean_states_per_eV_per_atom_in_ranges_from_the_fermi_level": {"−1.5 to 0 eV": 0.59, "−0.3 to 0 eV": 0.47, "0 to 0.3 eV": 0.47, "0 to 1.5 eV": 0.36}, "shares_at_the_fermi_level_percent": {"Sn 5p": 51, "Ni 3d": 17, "Ca 3d": 17, "Sn 5s": 10, "the rest": 5}, "states_at_the_fermi_level_per_eV_per_atom_of_its_element": {"Ca 3d": 0.32, "Ni 3d": 0.49, "Sn 5s": 0.081, "Sn 5p": 0.41}}, "structure": {"cell": {"a": 4.548, "b": 27.603, "c": 4.613}, "sites": [["Ca", "2a", 0, 0, 0], ["Ca", "4j", 0, 0.316, 0.5], ["Ni", "4i", 0, 0.1288, 0], ["Sn", "2c", 0.5, 0, 0.5], ["Sn", "4i", 0, 0.2183, 0], ["Sn", "4i", 0, 0.4116, 0], ["Sn", "4j", 0, 0.0888, 0.5]], "relaxed_in": "r²SCAN", "starting_structure": "a calculated one from the Alexandria database"}, "ground_state": {"method": "r²SCAN", "program": "our DFT code", "energy_above_hull_meV_per_atom": 31, "magnetic_order": "none"}, "notes_on_the_results": {"notes": ["Within 1.5 eV of the Fermi level the density of states, per eV and atom and averaged over about 0.1 eV, is highest (1.08) at the lower end of that range. Within 1.5 eV of the Fermi level it is lowest (0.23) at +0.80 eV."]}, "run_times": {"this_property": ["Our DFT code, r²SCAN single point with density of states, 2 runs (12 atoms, 8×8×8 k-mesh, 3,150-point k-mesh for the density of states): 91 to 98 s each on 16 vCPUs (AMD EPYC).", "Of these, the runs added for the analysis of the shells (methods run: r²SCAN) used 24 vCPU-minutes.", "Of these, the runs added for the analysis of the Fermi level (methods run: r²SCAN) used 26 vCPU-minutes.", "A calculation may also rest on runs that weren't added for it."]}}